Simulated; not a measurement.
{"formula": "PrAlO3", "space_group": "R-3c", "property": "the elastic constants, and the bulk, shear and Young's moduli", "method": {"name": "small strains, starting from the crystal as relaxed in revPBE+D3", "program": "our DFT code", "run_in": "revPBE+D3", "as_run": ["Our DFT code strained the relaxed crystal, in revPBE+D3."], "in_general": "The cell is strained slightly along each independent direction, its atoms are relaxed, and the elastic constants are read from the stresses, in the ground state's own method and magnetic order. The moduli are Hill's means for a dense polycrystal at 0 K. They say how a perfect crystal gives at first, and nothing of when it yields or breaks. Our DFT code, VASP or ABINIT gives the forces and stresses, and our own scripts fit the constants to them. Outside our DFT code they also relax the atoms, and they correct VASP's stress for its cutoff.", "caveats": ["Our PAW files hold the 4f electrons of Pr in the core, as those of a trivalent ion, so its 4f moments and levels are left out unless a method treats that shell by name."]}, "notes": ["Our DFT code strained the relaxed crystal, in revPBE+D3."], "structure": {"cell": {"a": 5.363, "c": 12.992}, "sites": [["Pr", "6a", 0, 0, 0.25], ["Al", "6b", 0, 0, 0], ["O", "18e", 0.4546, 0, 0.25]], "relaxed_in": "revPBE+D3", "starting_structure": "a calculated one from the Materials Project"}, "values": {"bulk_modulus_in_GPa": 190, "shear_modulus_in_GPa": 116, "Young's_modulus_in_GPa": 289}, "notes_on_the_results": {"notes": ["Elastic constants in GPa (atoms relaxed under strains of about 1%, x along a and y in the plane of a and b): C₁₁ = 345, C₁₂ = 129, C₁₃ = 90.5, C₃₃ = 397, C₄₄ = 121, C₁₄ = 35.8.", "A polycrystal, by Hill's mean: bulk modulus 190 GPa, shear modulus 116 GPa, Young's modulus 289 GPa, Poisson's ratio 0.25."]}, "run_times": {"this_calculation": ["Our DFT code, revPBE+D3 relaxation in a fixed cell for the elastic constants, 5 runs (10 atoms, 6×6×6 k-mesh): from 6 s (1 step) to 41 s (12 steps) on 4 vCPUs (AMD EPYC), summing to 2.1 min."]}}